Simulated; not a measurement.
{"formula": "Nd2O2(O2)", "space_group": "C2/m", "property": "large polarons", "method": {"name": "r²SCAN, by Fröhlich's model and Feynman's solution of it, from the band masses, the Born charges and the vibrations at Γ", "program": "our DFT code", "known_error": "In our tests on six simple semiconductors and halides, the electrons' coupling lay within 20% of the value that follows from measurements in five (listed by Devreese, arXiv:cond-mat/0004497) and was half of it in CuCl (whose measured phonon we took from memory), and holes, edges of d or f bands and compounds of Pb, Bi or Po weren't tested; none of those tests used our PAW files with 4f in the core."}, "notes": ["With 4f held in the core, the band edges are those of the other electrons, and the real crystal may have a 4f level between them.", "Masses are in electron masses, at the polar phonons' energy from each band edge, and α is the Fröhlich coupling. The model leaves out short-range forces, which can trap a carrier whatever its α.", "Here k is in the reciprocal vectors of the cell that is given.", "The remaining notes are on the crystal's structure and ground state.", "Nd is calculated as trivalent, with its 4f electrons held in the core, so their moment and levels are left out. Its PAW file is pslibrary's, regenerated with an added f projector that was set by agreement with VASP.", "The gap in r²SCAN is usually too narrow, but the 4f levels that are left out, above all Pr's and Tb's, can really lie inside a wide gap, and make the real one narrower still."], "values": {"electron_frohlich_coupling": 2.49, "electron_polaron_binding_meV": 156, "electron_polaron_mass_m_e": 1.6, "hole_frohlich_coupling": 3.42, "hole_polaron_binding_meV": 217, "hole_polaron_mass_m_e": 4.1, "mean_longitudinal_polar_phonon_meV": 61}, "structure": {"cell": {"a": 6.719, "b": 4.035, "c": 6.518, "beta": 97.93}, "sites": [["Nd", "4i", 0.1984, 0, 0.2311], ["O", "4i", 0.1525, 0, 0.8583], ["O", "4i", 0.4226, 0, 0.5714]], "relaxed_in": "r²SCAN", "starting_structure": "a calculated one from the Materials Project"}, "ground_state": {"method": "r²SCAN", "program": "our DFT code", "energy_above_hull_meV_per_atom": 0, "magnetic_order_without_4f_moments": "none"}, "notes_on_the_results": {"notes": ["ε∞ is 4.05 and ε₀ is 13.1, and 1/ε∞ − 1/ε₀, as a mean over directions, is 0.170. The longitudinal polar modes that screen most lie between 39 and 69 meV.", "Electrons, at a point near k = (0.99, 0.33, −0.51): the conductivity mass is 0.91, and α uses ⟨√m⟩² = 0.94. Summed over the polar modes, α is 2.49, and with a mean phonon of 61 meV the length √(ħ/2mω) is 8.2 Å. The polaron is bound by 156 meV, and its mass is 1.6. Another valley at a point near k = (0.16, 0, −0.36), 0.12 eV further from the gap, is left out.", "Holes, at the zone-boundary point k = (0.5, 0.5, −0.5): the conductivity mass is 1.6, and α uses ⟨√m⟩² = 1.8. Summed over the polar modes, α is 3.42, and with a mean phonon of 60 meV the length √(ħ/2mω) is 5.9 Å. The polaron is bound by 217 meV, and its mass is 4.1. With the band's anisotropy, the coupling adds to the polaron's mass, to first order, as α = 4.47 would in a round band. By direction and band, the masses run from about 0.61 to 5.4 or more, so one mass stands for them only roughly. So heavy a carrier, with so short a length, may really be a small polaron, which this model doesn't describe. The band is no ellipsoid, and by a rough estimate its warping could change the polaron's mass by a tenth to a fifth. Another valley at a point near k = (0.71, 0, −0.59), 0.11 eV further from the gap, is left out.", "Each band within 0.12 eV of an edge is calculated out to 0.4 Å⁻¹ from it, and interpolated smoothly between the calculated directions. The conductivity mass is from the carriers' mean squared speed in those bands, by Boltzmann's weights. Their kT is set to two fifths of the phonons' energy, so that a parabolic band's current would be carried at that energy.", "For the coupling and the range of masses, a band is taken as a parabola in each direction, which understates α and the polaron's mass where it flattens further out. Where it doesn't reach the phonons' energy, the parabola is fitted where it comes nearest to that, and is rough. In the coupling, a split-off band counts by its Boltzmann factor at 300 K, or is left out if it's over 0.04 eV away and flat in some direction. A polaron's mass is the conductivity mass times the factor that Feynman's whole solution gives for the ellipsoid that best fits its band."]}, "run_times": {"this_property": ["Our DFT code, r²SCAN DFPT Γ-point phonons, permittivity and Born charges with their ground state (6 atoms, 108 k-points): 1.7 min on 16 vCPUs (Intel Xeon).", "Our DFT code, r²SCAN single point with band energies, 8 runs (6 atoms, 108 k-points): from 3 s (bands at 10 k-points) to 30 s (bands at 393 k-points) on 4 vCPUs (Intel Xeon), summing to 86 s.", "Together these used 33 vCPU-minutes."]}}